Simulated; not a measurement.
{"property": "capture of carriers at a defect's level", "host": "β-Si₃N₄", "formula": "Si3N4", "space_group": "P6_3/m", "defect": "Hf on a site of Si next to O on a site of N", "symbol": "Hf_Si–O_N", "level": "(+1/0)", "lies_on": "site 1 of N's 2 kinds (3 Si at a mean 1.73 Å in the crystal)", "series": ["Capture at the levels of Hf_Si–O_N in β-Si₃N₄", "Capture at the (+1/0) level of Hf_Si in β-Si₃N₄, alone and with a neighbouring defect", "Capture at the (+1/0) level of O_N in β-Si₃N₄, alone and with a neighbouring defect"], "method": "Every value is calculated by DFT, and not measured, in our plane-wave PAW DFT code. Each is under its method's name: the screened hybrid HSE06; DD-r²SCAN, which is r²SCAN with a share of 1/ε∞ = 0.248 of unscreened exact exchange; the middle-range hybrid HISS; or plain r²SCAN, whose gap is too narrow. The cell has 168 sites, on r²SCAN's lattice, with one mean-value k-point and smooth cutoffs centred on 510 eV (HSE06 and HISS) and 540 eV (DD-r²SCAN and r²SCAN). Each charge's start came from a search of many sites, shapes and spins in r²SCAN and HSE06, on an earlier build. HSE06 relaxed those starts. To find two states that a downhill path joins, one charge's structure is then given the other charge and relaxed. Each method relaxed both states at those spins, and followed each along the line through the minima, with closed shells kept unpolarised. Lower electronic states were searched for at both minima's structures, and not at the other points. The points take a looser SCF tolerance than the default, which moved a test's energy by under 0.2 meV. Where the carrier leaves its orbital on the defect, the difference of the two curves is extended as a straight line. Levels have Kumagai and Oba's correction (Phys. Rev. B 89, 195205), and count from that method's own band edges. The ions beyond the cell are added, as a second vibration that a point charge displaces, to the relaxation energies, Huang–Rhys factors, light, barriers and cross-sections. Cross-sections follow Alkauskas, Yan and Van de Walle (Phys. Rev. B 90, 075202), on each method's anharmonic curves. All take HSE06's electron–phonon coupling with the bands within 26 meV of the edge, uncorrected for the cell's charge, and a point charge's Sommerfeld factor at HSE06's harmonic mean mass. That analysis is by our own code. There is no spin–orbit coupling, dispersion term, vibrational entropy or narrowing of the gap by vibrations.", "lab_check": {"result": "This kind missed most of the marks that were set before it was compared with measurements. Only its levels passed. The figures are HSE06's, mostly for Si, Ge and GaN, and no gate oxide or silicon nitride was checked.", "levels": "Passed in HSE06 and DD-r²SCAN, and missed in the other two. 55 of 57 were found, and missed by 0.13 eV on average (10% of the gap), and by up to 0.67. DD-r²SCAN's missed by 0.13, HISS's by 0.18 and r²SCAN's by 0.28. Differences within a host missed by 0.14 eV, which is 90% of their mean size, though those over 0.2 eV had the right sign in 93% of pairs. The only three in oxides (Ga₂O₃ and ZnO) were all about 0.4 eV too shallow (34 to 71% of their depth). HSE06's gaps of GaN and AlN are 8% too narrow, and the other hybrids' 5 to 16% too wide. Oxides' gaps may be further off.", "relaxation_energies": "Missed. 20 were too large by 0.17 eV on average (53% of the measured mean), as an offset and not a factor, and the other hybrids' were larger still. In GaN about 0.07 eV of that comes from how the measured ones are defined. Changes within a host were good to 28%, and those over 0.1 eV had the right sign in 96% of pairs. Ten phonon energies were 37% too low, largely as they leave out the ions beyond the cell.", "light": "Missed. All 16 energies were too low, by 0.45 eV on average (17%; DD-r²SCAN's missed by 12% and HISS's by 11%) and by up to 1.3 in ZnO, though changes over 0.2 eV within a host all had the right sign. Ten widths in GaN were within 11% on average, but their order was unreliable.", "cross_sections": "Missed badly. 30 of 44 got a value. The 16 that release under three times their relaxation energy were off by a median factor of 10, and by up to 10⁵. The other 14 were off by a median factor of about 6,000, and by up to 10¹⁰ or more, nearly all too low, as were all 7 at attractive centres.", "barriers": "Missed. The cross-sections' own had a value for only 11, which missed by 0.02 eV on average, or as much as their size. Of the 16 classical barriers on the curves, 8 were under 0.1 eV, and the rest were 0.12 to 2.3 eV. So a high barrier or a small cross-section here doesn't show that the real capture is slow."}, "known_error": "A random sample, of 69 levels of 25 defects, was repeated in HSE06 in a cell about twice as large, at one k-point. In gaps over 2 eV the levels moved by 0.3% of the gap on average, the relaxation energies by 1.5% of their mean and the barriers by 5% of theirs. In narrower gaps those were 1.3%, 7% and 27%, the last mostly in a few cases. Cross-sections typically moved under twofold, but at worst by over 10⁵ (in Ge). By the later, fuller set of those repeats, about one in nine distances between the minima, and one in seven Huang–Rhys factors, moved by 10% or more. Searching 26 crossings in all coordinates changed their barriers by about 20% of their mean, and lowered 5 by over 0.1 eV. In a small cell, VASP's HSE06 repeated 172 sums of the two relaxation energies to 0.3% of their mean in the wider gaps, and to 0.5% in the narrower. In one more it ended in another electronic state, and was 55% higher. A barrier that rests on an extended curve is rough. Searching 61 defects again, with three times the random moves, found a lower state at 7 of their 183 stable charges (4%).", "definitions": "Q is the mass-weighted distance along the straight line from the higher charge's minimum (x = 0) to the lower's (x = 1). A charge's relaxation energy is its energy at the other's structure above its own minimum. Its phonon energy is from the cell's curvature along Q about that minimum, and its Huang–Rhys factor counts the phonons in its relaxation. A barrier on the curves is the least classical energy at which the two states meet, with the carrier at its band's edge. Tunnelling or a crossing off the line can make a real activation energy far lower, and a repulsive centre's field adds to it. Marcus's is (released − λ)²/4λ, for the mean relaxation energy λ, where the two are within twofold. A capture is inverted if it releases more than the final charge's relaxation energy. Light's energies are vertical ones, between the level and that band's edge. They're given where they lie in the gap and both charges keep the carrier on the defect, and don't show that it glows. A width is at half height, for a Gaussian. It takes one vibration along the line for all those in the cell, and so is narrower than they would give wherever soft and stiff ones both take part. A cross-section is for direct capture by many phonons alone, into one final structure, and is the coefficient over √(3kT/m), with the density-of-states mass. It leaves out capture through excited or hydrogen-like states, other vibrations, Auger capture and light, so a real one can be far larger. The carrier is taken to be in its band, though many oxides trap holes by themselves. A host's atom between the sites, with an empty site beside it, has sometimes just swung aside by about 1 Å, with its bonds whole. A small v is a vacancy.", "notes_with_values_in_HSE06_unless_they_name_another_method": ["Some of these results are doubtful; see the notes after them."], "band_gap_eV": {"HSE06": 5.77, "DD-r²SCAN": 6.95, "HISS": 6.62, "r²SCAN": 4.99}, "level_above_valence_band_eV": {"HSE06": 4.02, "DD-r²SCAN": 4.57, "HISS": 4.58, "r²SCAN": 3.39}, "distance_between_the_minima_u½Å": {"HSE06": 2.44, "DD-r²SCAN": 2.51, "HISS": 2.46, "r²SCAN": 2.49}, "longest_move_of_an_atom_Å": {"HSE06": 0.16, "DD-r²SCAN": 0.16, "HISS": 0.16, "r²SCAN": 0.16}, "part_of_each_relaxation_energy_from_ions_beyond_the_cell_eV": 0.21, "states": [{"charge": 1, "net_spin_μB": 0, "structure_in_HSE06": "One Hf lies on a 4-fold site of Si, with 4 N at 1.97 to 2.76 Å and 1 O at 2.04 Å. One O lies 0.36 Å from a 3-fold site of N, with 2 Si at 1.72 Å and 1 Hf at 2.04 Å. Those two atoms are 2.04 Å apart.", "relaxation_energy_eV": {"HSE06": 0.93, "DD-r²SCAN": 1.01, "HISS": 0.97, "r²SCAN": 0.98}, "phonon_energy_meV": {"HSE06": 32, "DD-r²SCAN": 33, "HISS": 33, "r²SCAN": 32}, "Huang_Rhys_factor": {"HSE06": 24.0, "DD-r²SCAN": 26.0, "HISS": 25.0, "r²SCAN": 25.0}}, {"charge": 0, "net_spin_μB": 1, "structure_in_HSE06": "One Hf lies 0.33 Å from a 4-fold site of Si, with 4 N at 1.99 to 2.61 Å and 1 O at 2.08 Å. One O lies 0.39 Å from a 3-fold site of N, with 2 Si at 1.69 to 1.70 Å and 1 Hf at 2.08 Å. Those two atoms are 2.08 Å apart.", "relaxation_energy_eV": {"HSE06": 0.8, "DD-r²SCAN": 0.86, "HISS": 0.85, "r²SCAN": 0.81}, "phonon_energy_meV": {"HSE06": 30, "DD-r²SCAN": 31, "HISS": 31, "r²SCAN": 30}, "Huang_Rhys_factor": {"HSE06": 21.0, "DD-r²SCAN": 23.0, "HISS": 22.0, "r²SCAN": 21.0}}], "electron_capture": {"reaction": "Hf_Si–O_N(+1) + e⁻ → Hf_Si–O_N(0)", "centre": "attractive", "energy_released_eV": {"HSE06": 1.75, "DD-r²SCAN": 2.38, "HISS": 2.05, "r²SCAN": 1.59}, "Marcus's_barrier_eV": {"HSE06": 0.23, "DD-r²SCAN": 0.56, "HISS": 0.36, "r²SCAN": 0.14}, "emitted_light_eV": {"HSE06": 0.95, "DD-r²SCAN": 1.52, "HISS": 1.2, "r²SCAN": 0.79}, "its_width_at_0_K_eV": {"HSE06": 0.47, "DD-r²SCAN": 0.49, "HISS": 0.49, "r²SCAN": 0.47}, "absorbed_light_that_frees_the_carrier_eV": {"HSE06": 2.68, "DD-r²SCAN": 3.39, "HISS": 3.01, "r²SCAN": 2.57}, "doubts_on_the_cross_section": "An attractive centre often captures much faster through its hydrogen-like states.", "direct_multiphonon_cross_section_at_300_K_cm²": {"HSE06": 1.5e-15, "DD-r²SCAN": 1.2e-18, "HISS": 9.8e-17, "r²SCAN": 7.8e-15}, "its_range_among_the_hybrids_in_decades": 3.1, "in_HSE06": {"coupling_eV_per_u½Å": 0.068, "coupling_taken_at": "Hf_Si–O_N(0)", "Sommerfeld_factor_at_300_K": 14.0, "coefficient_at_300_K_cm³_per_s": 2e-08, "cross_section_cm²": {"150 K": 1.7e-15, "450 K": 1.9e-15}, "its_activation_energy_near_300_K_eV": 0.01}}, "hole_capture": {"reaction": "Hf_Si–O_N(0) + h⁺ → Hf_Si–O_N(+1)", "centre": "neutral", "energy_released_eV": {"HSE06": 4.02, "DD-r²SCAN": 4.57, "HISS": 4.58, "r²SCAN": 3.39}, "barrier_on_the_curves_eV": {"HSE06": "over 2.5", "DD-r²SCAN": "over 2.5", "HISS": "over 2.5"}, "Marcus's_barrier_eV": {"HSE06": "over 2.5", "DD-r²SCAN": "over 2.5", "HISS": "over 2.5", "r²SCAN": 1.75}, "emitted_light_eV": {"HSE06": 3.09, "DD-r²SCAN": 3.57, "HISS": 3.61, "r²SCAN": 2.42}, "its_width_at_0_K_eV": {"HSE06": 0.53, "DD-r²SCAN": 0.55, "HISS": 0.54, "r²SCAN": 0.54}, "absorbed_light_that_frees_the_carrier_eV": {"HSE06": 4.82, "DD-r²SCAN": 5.44, "HISS": 5.43, "r²SCAN": 4.2}, "doubts_on_the_cross_section": "In HSE06 the capture releases over three times its relaxation energy, where one vibration gives far too little, and other routes usually take over. The coupling along the line is very weak, as it is where symmetry forbids it, so other vibrations, or a band just past the edge, may carry the capture.", "direct_multiphonon_cross_section_at_300_K_cm²": {"HSE06": "under 1e-24", "DD-r²SCAN": "under 1e-24", "HISS": "under 1e-24", "r²SCAN": "under 1e-24"}, "in_HSE06": {"coupling_eV_per_u½Å": 0.0001, "coupling_taken_at": "Hf_Si–O_N(+1)", "Sommerfeld_factor_at_300_K": 1.0}}, "agreement_between_methods": {"the_level_lies": {"in the gap's upper half": "HSE06, DD-r²SCAN, HISS and r²SCAN"}, "the_lower_barrier_on_the_curves_is": {"the electron's": "HSE06, DD-r²SCAN, HISS and r²SCAN"}, "the_electron's_capture_is": {"inverted": "HSE06, DD-r²SCAN, HISS and r²SCAN"}, "the_hole's_capture_is": {"inverted": "HSE06, DD-r²SCAN, HISS and r²SCAN"}, "range_of_λ_among_the_hybrids_as_percent_of_its_mean": 8}, "atoms_in_HSE06": {"orbital_that_takes_the_carrier": "By Löwdin's projections at x = 0.5 and one k-point, which can make like atoms differ, it has 63% on Hf1 (mostly d), and 2% on the half of the atoms that is furthest from the defect.", "bonds_and_near_distances_that_change_most_Å_from_+1_to_0": ["N4–Hf1 2.759 → 2.610", "N3–Hf1 1.990 → 2.099", "Hf1–O1 2.036 → 2.082", "N2–Si3 1.699 → 1.659", "Si4–N1 1.699 → 1.660", "Si5–N5 1.723 → 1.761"], "columns": "atom | place at x = 0, in Å from the defect's middle | move to x = 1, in Å | moments at x = 0 and 1, in μB | Bader charges likewise", "nearest_atoms": ["Hf1 | -0.76 0.68 0.00 | 0.10 0.13 0.00 | 0.00 0.47 | 2.49 2.15", "O1 | 0.76 -0.68 0.00 | 0.03 -0.01 0.00 | 0.00 0.02 | -1.64 -1.68", "Si1 | 0.34 -2.35 0.01 | -0.01 0.02 0.00 | 0.00 0.01 | 3.21 3.22", "Si2 | 2.24 0.20 0.00 | -0.01 -0.01 0.00 | 0.00 0.02 | 3.21 3.21", "N1 | -0.93 1.69 -1.68 | -0.02 -0.02 -0.09 | 0.00 0.04 | -2.18 -2.27", "N2 | -0.93 1.69 1.68 | -0.03 -0.02 0.09 | 0.00 0.04 | -2.18 -2.27", "N3 | -2.37 -0.48 0.00 | 0.02 0.05 0.00 | 0.00 0.02 | -2.19 -2.25", "N4 | 1.73 1.87 0.00 | -0.01 -0.01 0.00 | 0.00 0.01 | -2.37 -2.38", "Si3 | -0.92 0.62 3.00 | -0.01 -0.03 0.03 | 0.00 0.01 | 3.19 3.19", "Si4 | -0.92 0.63 -3.00 | -0.01 -0.03 -0.03 | 0.00 0.01 | 3.19 3.19", "Si5 | -1.12 3.38 -1.51 | 0.00 -0.06 0.04 | 0.00 0.08 | 3.19 3.17", "N5 | -1.95 3.82 -2.96 | 0.00 0.00 0.02 | 0.00 0.00 | -2.39 -2.39"]}, "curves_in_HSE06": {"columns": "x | Q in u½Å | the cell's energy in eV above its own minimum, of Hf_Si–O_N(+1) | of Hf_Si–O_N(0). Brackets mark a point that the curve leaves out, as one charge's electrons are changing their state there or before it, and a dash one that wasn't obtained.", "points": ["-1.86 | -4.52 | 2.608 | –", "-1.37 | -3.34 | 1.405 | (2.788)", "-0.90 | -2.20 | 0.603 | 1.908", "-0.44 | -1.07 | 0.142 | 1.164", "0.00 | 0.00 | 0.000 | 0.593", "0.25 | 0.61 | 0.046 | 0.343", "0.50 | 1.22 | 0.181 | 0.156", "0.75 | 1.83 | 0.407 | 0.040", "1.00 | 2.44 | 0.722 | 0.000", "1.47 | 3.59 | 1.556 | 0.150", "1.94 | 4.72 | 2.686 | 0.611", "2.40 | 5.86 | 4.120 | 1.409", "2.88 | 7.03 | 5.918 | 2.607"]}, "host_crystal": {"primitive_cell_Å": ["0.0000 0.0000 -2.9061", "3.8027 -6.5865 0.0000", "-7.6055 0.0000 0.0000"], "supercell_matrix": [[0, 2, 1], [0, 1, -1], [-4, -1, 0]], "nearest_image_Å": 13.2, "means_over_directions_in_r²SCAN": {"optical_permittivity": 4.02, "static_permittivity": 7.75, "mean_longitudinal_optical_phonon_meV": 130}, "masses_of_one_band_and_valley_in_HSE06": {"electron": {"density_of_states": 0.71, "harmonic_mean": 0.47}, "hole": {"density_of_states": 1.0, "harmonic_mean": 0.96}}}, "notes_on_the_results": {"notes_with_values_in_HSE06_unless_they_name_another_method": ["Hf_Si–O_N(0) is never the lowest charge (a negative U), by at least 0.22 eV: +1 and -1 are equal at 3.79 eV from the valence band's edge."]}, "run_times": ["HSE06 relaxation and search for lower electronic states in our DFT code, 3 runs (168 atoms): 19 to 38 s each on one H100.", "HSE06 in our DFT code: both charges' relaxations, the points of both curves, and the searches for lower electronic states (168 atoms): 196 s on one H100.", "HSE06 relaxation of the perfect supercell, and band edges in the primitive cell, in our DFT code (168 atoms): 12 s on one H200.", "HSE06 electron–phonon couplings with the band edges in our DFT code (168 atoms): 109 s on one H100.", "DD-r²SCAN in our DFT code: both charges' relaxations, the points of both curves, and the searches for lower electronic states (168 atoms): 212 s on one H100.", "DD-r²SCAN relaxation of the perfect supercell, and band edges in the primitive cell, in our DFT code (168 atoms): 16 s on one H200.", "HISS in our DFT code: both charges' relaxations, the points of both curves, and the searches for lower electronic states (168 atoms): 195 s on one H100.", "HISS relaxation of the perfect supercell, and band edges in the primitive cell, in our DFT code (168 atoms): 27 s on one H200.", "r²SCAN in our DFT code: both charges' relaxations, the points of both curves, and the searches for lower electronic states (168 atoms): 624 s on 32 vCPUs (AMD EPYC 9755).", "r²SCAN relaxation of the perfect supercell, and band edges in the primitive cell, in our DFT code (168 atoms): 9 s on 32 vCPUs (AMD EPYC)."]}